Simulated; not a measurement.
{"formula": "Ca2La4Sb3O2", "space_group": "I4/mmm", "property": "plasma frequency and Fermi velocity", "method": {"name": "r²SCAN+rVV10", "program": "The DFT code and BoltzTraP2 26.3.1", "known_error": "In our tests on 28 metals, its plasma frequencies missed the measured ones by 13% in the median and were mostly too high, most of all in the magnets Fe and FeSn, at 1.7 and 2.6 times the measured."}, "notes": ["BoltzTraP2 interpolated the bands from 198 irreducible k-points. The sums over the Fermi surface are at 300 K, without spin–orbit coupling. The plasma frequency is Drude's, unscreened. All electrons are taken to have one mean free path λ, which isn't calculated. Correlations that make electrons heavier are left out."], "values": {"plasma_frequency_eV": 2.46, "rms_fermi_velocity_1e5_m_per_s": 4.98, "resistivity_times_mean_free_path_1e-16_ohm_m2": 44.6, "lowest_plasma_frequency_eV": 0.34, "highest_plasma_frequency_eV": 3.0, "resistivity_times_mean_free_path_along_best_axis_1e-16_ohm_m2": 29.9, "resistivity_times_mean_free_path_along_worst_axis_1e-16_ohm_m2": null}, "structure": {"cell": {"a": 4.866, "c": 25.63}, "sites": [["Ca", "4e", 0, 0, 0.3027], ["La", "8g", 0, 0.5, 0.0847], ["Sb", "2a", 0, 0, 0], ["Sb", "4e", 0, 0, 0.1789], ["O", "4e", 0, 0, 0.3938]], "relaxed_in": "r²SCAN+rVV10", "starting_structure": "a calculated one from the Alexandria database"}, "ground_state": {"method": "r²SCAN+rVV10", "program": "dft", "energy_above_hull_meV_per_atom": 81, "magnetic_order": "none"}, "notes_on_the_results": {"notes": ["The plasma frequency is 3.00 eV in the ab plane and 0.34 along c, with a root mean square of 2.46. On their own k-mesh, these sums have 0.26 states per eV and atom at the Fermi level.", "The resistivity times λ is 29.9 × 10⁻¹⁶ Ω m² in the ab plane and 2400 along c, with a harmonic mean of 44.6. A product of over 999 isn't given as a value, since it is only rough, and the k-mesh's noise can make it far too low."]}, "run_times": {"this_property": ["r²SCAN+rVV10 single point with band energies, 5 runs (11 atoms, 144 k-points): from 12 s (bands at 72 k-points) to 54 s (bands at 320 k-points) on 16 vCPUs, summing to 2.4 min.", "BoltzTraP2, band interpolation and Boltzmann transport, 3 runs (11 atoms): from 3 s (5 bands, 35 irreducible k-points) to 4 s (5 bands, 198 irreducible k-points) on 4 vCPUs (AMD EPYC), summing to 10 s.", "Together these used 39 vCPU-minutes."]}}